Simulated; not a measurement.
{"formula": "Y2Nb4In3C3", "space_group": "C2/c", "property": "relaxed structure and formation energy", "method": {"name": "r²SCAN", "program": "dft", "known_error": "On alloys and other crystals with few anions or none in our tests, it missed measured formation enthalpies by 0.05 eV per atom and volumes by 1.5% on average. Its competing phases and elements may have used any of our builds. Put on one zero, their energies agreed within 0.13 meV per atom in nine of ten, but about one magnetic run in fifty ended in another state."}, "notes": ["A learned potential took the relaxation's first steps, and DFT finished it. No distortion of lower symmetry was looked for, except any that an order of spins or orbitals brings, so the crystal may be unstable against one.", "The hull is built from a list of measured and predicted phases of these elements, in the same method. Most of those were relaxed by a learned potential and then loosely by DFT, which in a few left the potential's cell as it was.", "In our tests the cohesive energies of 22 transition metals missed by 0.4 eV per atom on average, and a compound carries its elements' errors in proportion.", "The states at the Fermi level are averaged over about 0.1 eV.", "A label such as Nb1 counts that element's sites, in the structure's order.", "Our list of phases has no other structure of this formula, so none was compared."], "structure": {"cell": {"a": 10.056, "b": 5.795, "c": 14.859, "beta": 103.41}, "sites": [["Y", "8f", 0.0408, 0.0784, 0.8918], ["Nb", "8f", 0.1086, 0.4027, 0.0725], ["Nb", "8f", 0.2322, 0.4242, 0.4275], ["In", "4e", 0, 0.4578, 0.25], ["In", "8f", 0.2304, 0.1444, 0.2531], ["C", "4c", 0.25, 0.25, 0], ["C", "8f", 0.0872, 0.2614, 0.5]], "relaxed_in": "r²SCAN", "before_relaxation": {"source": "a calculated one from the Open Quantum Materials Database", "space_group": "C2/c", "cell": {"a": 10.098, "b": 5.819, "c": 14.929, "beta": 103.41}, "sites": [["Y", "8f", 0.0415, 0.0789, 0.893], ["Nb", "8f", 0.1087, 0.4029, 0.0728], ["Nb", "8f", 0.2318, 0.424, 0.4272], ["In", "4e", 0, 0.4681, 0.25], ["In", "8f", 0.2255, 0.1401, 0.2533], ["C", "4c", 0.25, 0.25, 0], ["C", "8f", 0.0871, 0.2609, 0.5]]}}, "values": {"formation_energy_eV_per_atom": -0.607, "energy_above_hull_meV_per_atom": 48, "cohesive_energy_eV_per_atom": 5.94, "band_gap_eV": 0.0, "states_at_fermi_level_per_eV_per_atom": 0.44, "unenhanced_sommerfeld_coefficient_mJ_per_K2_per_mol_of_atoms": 1.04, "density_g_per_cm3": 7.33, "volume_Å3_per_atom": 17.55, "magnetic_order": "none", "dimensions_of_bonding": 3, "is_polar": false, "nearest_neighbours_Å": {"Nb–C": 2.16, "Y–C": 2.51, "In–In": 2.93}, "neighbours": {"Y": "3 C (1 at 2.51, 1 at 2.52 and 1 at 2.54 Å), 8 Nb at 3.22 to 3.46 Å, 5 In at 3.32 to 3.72 Å and 1 Y at 3.61 Å", "Nb1 and Nb2": "3 C at 2.16 to 2.21 Å, 5 Nb at 2.90 to 3.43 Å, 3 In at 3.05 to 3.10 Å and 4 Y at 3.22 to 3.46 Å", "In1": "4 In (2 at 2.93 and 2 at 2.94 Å), 4 Nb at 3.10 Å and 4 Y (2 at 3.38 and 2 at 3.72 Å)", "In2": "4 In (3 at 2.93 and 1 at 2.94 Å), 4 Nb (1 at 3.05, 1 at 3.06 and 2 at 3.07 Å) and 3 Y (1 at 3.32, 1 at 3.37 and 1 at 3.69 Å)", "C1": "4 Nb at 2.16 Å and 2 Y at 2.54 Å [CNb₄Y₂ octahedron, angles 84 to 96°]", "C2": "4 Nb (2 at 2.17 and 2 at 2.21 Å) and 2 Y at 2.51 and 2.52 Å [CNb₄Y₂ octahedron, angles 82 to 103°]"}, "lowest_mixture_of_other_formulas": [{"formula": "Nb6C5", "space_group": "P3_112", "share_of_atoms": 0.458, "formation_energy_eV_per_atom": -0.702, "structure_is_by_analogy": true}, {"formula": "Y3In5", "space_group": "Pnma", "share_of_atoms": 0.333, "formation_energy_eV_per_atom": -0.621, "structure_is_from": "the Materials Project"}, {"formula": "Nb2C", "space_group": "Pnma", "share_of_atoms": 0.125, "formation_energy_eV_per_atom": -0.591, "structure_is_from": "the Materials Project"}, {"formula": "YIn", "space_group": "Cmcm", "share_of_atoms": 0.083, "formation_energy_eV_per_atom": -0.621, "structure_is_by_analogy": true}], "energy_above_that_mixture_meV_per_atom": 48}, "notes_on_the_results": {"notes": ["Through its 3 C, Y shares edges with 1 Y and 2 Nb, and corners with 1 Y (Y–C–Y 180°) and 8 Nb. Through its 3 C, each Nb shares edges with 1 Y and 2 Nb, and corners with 4 Y and 5 Nb (Nb–C–Nb 96 to 180°). That count leaves out In.", "The formation energy is relative to hcp Y (ferromagnetic in r²SCAN, unlike the real metal; the moments lower that metal by about 40 meV per Y atom), bcc Nb, tetragonal In and graphite.", "The YIn in the mixture lies 17 meV per atom below a measured form, which is in space group Pm-3m (COD 1539397).", "No lower state came from starting with parallel or opposed spins."]}, "run_times": {"relaxation_and_ground_state": ["The learned potential PET-MAD, first guess at the structure, which DFT may not use (24 atoms): 12 s on 4 vCPUs (Intel Xeon).", "r²SCAN single point (24 atoms, 24 k-points, spin-polarised): 81 s on 4 vCPUs (Intel Xeon).", "r²SCAN single point, 11 runs: from 13 s (24 atoms, 72 k-points, light settings) to 75 s (48 atoms, 36 k-points, spin-polarised, light settings) on 16 vCPUs (Intel Xeon), summing to 6.0 min.", "r²SCAN relaxation (24 atoms, 90 k-points, 6 steps): 31 s on 16 vCPUs (Intel Xeon).", "r²SCAN single point with band energies (24 atoms, 120 k-points, bands at 169 k-points): 31 s on 16 vCPUs (AMD EPYC).", "Together these used 2.0 vCPU-hours."]}}